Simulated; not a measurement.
{"material": "amorphous SiO₂/largely crystalline HfO₂ with an oxide layer of La, at 10.9×10¹⁴ cations/cm²", "family": "thinner and thicker dipole layers between amorphous silica and largely crystalline hafnia", "design": {"dopant": "La", "codopant": null, "share": 50, "cations": 12}, "added_cations_1e14_per_cm2": {"La": 10.88}, "method": "Learned potentials made this structure. NEP89 quenched the two films, and PET-MAD relaxed them, and then, with every mass set to 25 u, melted the middle of the stack at 5000 K, held it at 3200 K for 4.5 ps, cooled it to 1400 K in 9 ps and then to 100 K, and relaxed it. r²SCAN at 500 eV (PAW, Γ point, dipole correction) then relaxed it for up to 12 steps, towards 0.12 eV/Å. Atoms tagged 0 stayed where the potentials put them, and those tagged 2 moved as one body. The undoped stacks' and crystalline oxides' values were calculated beforehand in the DFT code, with the same PAW files. A threshold shift is the vacuum step of a blank, which is the same stack with a layer of HfO₂, less this stack's. The blank's layer has as many cations as this one. What HSE06 adds to the blank is taken from a blank with eight. No cell was tested for whether bonds still join the silica to the hafnia.", "check_against_measurements": "At this dose the method failed its check. With La, Al and Y, mean shifts from the blank were 0.37 V off, where predicting no shift gives 0.29, though the three came out in the measured order. From the stack with no layer, which wasn't the check's zero, they were 0.20 V off. The measured values were interpolated or scaled from other doses, and the other elements and quantities are unchecked at this one. Measured with La alone, in other stacks: −55 mV for each 10¹⁴/cm² (Suarez-Segovia et al., IEEE Electron Device Letters), and −0.35 V from a cap of unknown dose (Sato et al., VLSI Symposium 2008).", "limits": "There is no silicon channel, gate metal or fixed charge, and the layer was put at the interface by hand. The potentials have no explicit long-range electrostatics. PET-MAD's energies favour large dipoles more than r²SCAN's do, so it probably exaggerates differences between layers. The slab's free faces can set its gap. The melt's height is fixed by an assumed volume for each oxide, which the added thickness mostly repeats.", "note": "This is one small glass. Its step scatters from glass to glass by 0.6 to 1.2 V, depending on the layer, so only the mean of many is a prediction. A state's shares are as the DFT code divides it among the atoms, and another division would give other shares.", "zero_of_the_shifts": "The blank only adds HfO₂ to HfO₂, which should shift nothing, yet its vacuum step lies 0.41 ± 0.05 V from that of the stack with no layer, for an unknown cause. So the zero of these shifts is unsure by about that much, and those from the blank were mostly more negative than the measured ones.", "threshold_shift_of_all_cells_V": {"mean": -0.911, "standard_error": 0.063, "cells": 128, "mean_from_the_stack_with_no_layer": -0.501}, "r2SCAN": {"vacuum_step_hafnia_less_silica_eV": -0.824, "slab_gap_eV": 4.033, "highest_filled_state_shares": {"O": 0.94, "Si": 0.0, "Hf": 0.03, "La": 0.02}, "lowest_empty_state_shares": {"O": 0.42, "Si": 0.01, "Hf": 0.21, "La": 0.36}, "threshold_shift_V": -0.322, "largest_force_left_eV_per_angstrom": 0.087, "dopants": {"La": {"effective_coordination_number": 5.3, "oxygen_bond_angstrom": 2.417, "share_of_its_oxygens_on_Si": 0.55, "share_of_its_oxygens_on_Hf": 0.34}}, "Si_O_Si_bridges": 39, "oxygens_on_one_Si": 18, "O_O_bonds": 0}, "structure_from_the_learned_potentials": {"cell_angstrom": [10.5, 10.5, 31.0], "elements": "O Si Si O O Si Si O O Si O O Si O O O O O Si O O O O O O O O O Si O O Si O O O Si Si O O O Si O O O Si O O Si O O Si Si Si O Si O O O O Si O O Si Si Si O Si Si O O O O O O Hf O Hf Hf O O O O Hf Hf O Hf O O O O O O Hf Hf O O Hf Hf O O Hf O O Hf Hf O O O O Hf Hf O O Hf O O Hf O O O O O Hf O O Hf O Hf O Hf O O O O Hf O O O Hf O O O O Hf O O La O O La La La La O O O O La O La La La O La O O O O La O O La O O", "tags": "011101000001011010001111010101010000000011110111101000111001010111011001112211222121221112221211221122122221111211211122121212111222221211221121111111111111111111111111111111", "positions_angstrom": [[0.079, 10.281, 7.689], [10.014, 2.463, 10.376], [9.009, 8.307, 10.405], [0.842, 3.351, 9.808], [1.404, 2.57, 7.486], [7.172, 3.124, 9.128], [5.028, 10.358, 7.054], [2.867, 2.865, 5.375], [10.083, 4.404, 7.709], [9.795, 4.608, 6.098], [2.537, 8.238, 8.458], [8.722, 2.999, 9.613], [1.362, 2.436, 5.864], [10.421, 6.264, 14.902], [8.451, 6.788, 10.296], [9.0, 10.304, 5.53], [8.468, 8.945, 11.803], [5.268, 10.115, 8.633], [1.043, 3.939, 8.285], [8.203, 4.44, 5.746], [6.113, 10.152, 11.081], [3.448, 6.587, 11.914], [1.911, 1.188, 16.076], [3.698, 10.31, 14.851], [4.459, 1.349, 6.75], [7.799, 0.702, 12.932], [0.972, 0.906, 5.474], [4.581, 4.212, 12.052], [0.024, 10.211, 6.052], [1.905, 1.177, 13.342], [4.045, 9.175, 6.521], [7.412, 5.664, 10.917], [6.815, 3.069, 7.53], [0.403, 8.743, 5.531], [2.076, 5.134, 7.891], [9.358, 0.05, 8.742], [3.682, 5.298, 8.113], [0.218, 3.483, 5.337], [10.279, 6.094, 5.648], [7.656, 1.917, 5.411], [4.563, 5.59, 11.209], [3.955, 1.158, 10.545], [0.14, 8.496, 10.193], [3.74, 2.513, 14.713], [0.621, 7.326, 6.271], [4.017, 5.279, 9.696], [10.206, 2.512, 11.957], [5.355, 0.6, 9.988], [9.783, 2.252, 15.01], [2.228, 7.192, 6.06], [0.687, 7.57, 14.279], [4.264, 2.882, 6.222], [7.805, 0.562, 6.276], [8.265, 0.832, 7.821], [9.082, 8.993, 17.418], [6.309, 1.923, 9.757], [8.484, 9.275, 9.219], [6.435, 10.212, 6.271], [4.238, 3.925, 7.479], [1.829, 6.218, 11.775], [4.31, 6.599, 7.359], [1.488, 6.435, 10.179], [3.308, 7.849, 7.069], [2.826, 1.145, 14.689], [1.136, 7.672, 9.167], [10.033, 0.874, 9.964], [7.058, 3.302, 5.959], [7.131, 9.892, 12.311], [6.891, 4.6, 9.775], [5.545, 3.432, 5.342], [0.199, 7.421, 7.855], [1.518, 4.736, 12.3], [2.438, 7.184, 18.202], [0.049, 9.462, 16.95], [4.28, 3.795, 24.137], [0.398, 3.798, 25.611], [5.911, 8.969, 21.515], [3.212, 7.274, 20.066], [5.696, 5.55, 23.654], [3.166, 5.545, 23.849], [2.84, 0.294, 25.66], [4.645, 2.257, 20.024], [6.944, 2.044, 25.238], [0.685, 5.528, 21.573], [8.417, 5.545, 23.849], [6.945, 9.043, 25.238], [2.005, 5.332, 19.95], [2.142, 9.233, 19.883], [9.898, 5.582, 20.002], [8.089, 7.293, 25.661], [5.649, 3.798, 25.609], [5.693, 2.048, 23.652], [3.288, 3.814, 20.544], [1.695, 9.042, 25.239], [7.406, 2.008, 19.93], [9.801, 3.769, 21.893], [1.695, 5.544, 25.24], [4.281, 7.295, 24.138], [7.277, 8.976, 19.903], [2.161, 2.138, 19.907], [1.694, 2.044, 25.237], [0.399, 0.298, 25.611], [4.586, 3.846, 22.061], [9.532, 3.795, 24.137], [9.531, 7.296, 24.138], [0.398, 7.299, 25.613], [0.444, 2.048, 23.654], [8.51, 10.406, 18.149], [9.81, 0.373, 21.984], [8.615, 7.318, 20.303], [5.944, 5.579, 21.49], [3.167, 9.044, 23.849], [1.84, 3.765, 21.938], [8.574, 3.744, 20.171], [8.09, 0.293, 25.66], [1.854, 0.368, 21.745], [8.551, 0.261, 20.286], [9.819, 7.234, 21.999], [2.839, 7.292, 25.662], [3.166, 2.046, 23.848], [4.55, 7.295, 21.945], [8.416, 9.045, 23.849], [3.34, 0.386, 20.215], [2.841, 3.794, 25.663], [1.82, 7.301, 21.558], [9.53, 0.296, 24.136], [4.56, 0.278, 21.876], [6.019, 2.055, 21.504], [7.349, 5.571, 19.802], [4.28, 0.295, 24.136], [5.648, 0.299, 25.61], [0.446, 5.549, 23.655], [8.417, 2.046, 23.848], [5.648, 7.298, 25.613], [0.783, 9.112, 21.532], [0.445, 9.048, 23.653], [9.836, 9.068, 20.182], [7.877, 8.651, 16.334], [6.945, 5.544, 25.239], [5.695, 9.048, 23.654], [3.862, 0.435, 18.16], [7.067, 0.246, 21.709], [8.091, 3.794, 25.662], [0.696, 2.038, 21.519], [9.927, 1.968, 19.893], [7.979, 4.918, 15.202], [3.536, 2.676, 17.202], [5.76, 6.275, 14.537], [7.073, 3.832, 21.643], [7.095, 5.221, 17.351], [10.279, 1.996, 17.267], [10.02, 0.505, 13.512], [5.868, 4.085, 14.257], [4.532, 5.509, 19.986], [4.715, 8.394, 16.591], [4.66, 8.918, 19.868], [6.455, 8.92, 13.412], [2.412, 9.268, 17.05], [8.845, 3.877, 18.095], [5.954, 9.626, 17.849], [9.836, 4.214, 13.784], [2.729, 2.673, 11.724], [10.071, 8.738, 14.192], [4.356, 8.123, 14.279], [1.433, 3.704, 17.35], [5.971, 6.399, 11.255], [2.052, 7.876, 15.067], [5.475, 3.877, 16.611], [0.647, 5.772, 17.884], [8.03, 5.098, 12.299], [9.104, 7.502, 18.208], [7.963, 7.308, 14.371], [7.103, 7.264, 21.737], [1.056, 7.298, 12.687]]}, "structure_after_r2SCAN": {"cell_angstrom": [10.5, 10.5, 31.0], "elements": "O Si Si O O Si Si O O Si O O Si O O O O O Si O O O O O O O O O Si O O Si O O O Si Si O O O Si O O O Si O O Si O O Si Si Si O Si O O O O Si O O Si Si Si O Si Si O O O O O O Hf O Hf Hf O O O O Hf Hf O Hf O O O O O O Hf Hf O O Hf Hf O O Hf O O Hf Hf O O O O Hf Hf O O Hf O O Hf O O O O O Hf O O Hf O Hf O Hf O O O O Hf O O O Hf O O O O Hf O O La O O La La La La O O O O La O La La La O La O O O O La O O La O O", "tags": "011101000001011010001111010101010000000011110111101000111001010111011001112211222121221112221211221122122221111211211122121212111222221211221121111111111111111111111111111111", "positions_angstrom": [[0.079, 10.281, 7.689], [10.015, 2.465, 10.354], [9.026, 8.295, 10.358], [0.843, 3.35, 9.8], [1.404, 2.57, 7.486], [7.184, 3.119, 9.116], [5.028, 10.358, 7.054], [2.867, 2.865, 5.375], [10.083, 4.404, 7.709], [9.795, 4.608, 6.098], [2.537, 8.238, 8.458], [8.736, 3.005, 9.571], [1.362, 2.436, 5.864], [10.474, 6.294, 14.832], [8.526, 6.764, 10.19], [9.0, 10.304, 5.53], [8.437, 8.886, 11.756], [5.268, 10.115, 8.633], [1.043, 3.939, 8.285], [8.203, 4.44, 5.746], [6.115, 10.138, 11.033], [3.517, 6.632, 11.846], [2.075, 1.372, 15.818], [3.691, 10.282, 14.608], [4.459, 1.349, 6.75], [7.812, 0.694, 12.852], [0.972, 0.906, 5.474], [4.724, 4.284, 11.961], [0.024, 10.211, 6.052], [1.883, 1.144, 13.138], [4.045, 9.175, 6.521], [7.44, 5.696, 10.81], [6.815, 3.069, 7.53], [0.403, 8.743, 5.531], [2.076, 5.134, 7.891], [9.358, 0.05, 8.742], [3.682, 5.298, 8.113], [0.218, 3.483, 5.337], [10.279, 6.094, 5.648], [7.656, 1.917, 5.411], [4.64, 5.658, 11.135], [3.968, 1.162, 10.481], [0.155, 8.514, 10.18], [3.866, 2.481, 14.202], [0.621, 7.326, 6.271], [4.021, 5.286, 9.679], [10.145, 2.539, 11.931], [5.369, 0.603, 9.962], [9.782, 2.345, 14.848], [2.228, 7.192, 6.06], [0.739, 7.585, 14.193], [4.264, 2.882, 6.222], [7.805, 0.562, 6.276], [8.265, 0.832, 7.821], [9.284, 9.315, 17.028], [6.332, 1.923, 9.758], [8.489, 9.266, 9.187], [6.435, 10.212, 6.271], [4.238, 3.925, 7.479], [1.907, 6.232, 11.715], [4.31, 6.599, 7.359], [1.503, 6.434, 10.142], [3.308, 7.849, 7.069], [2.907, 1.161, 14.408], [1.14, 7.683, 9.157], [10.031, 0.873, 9.96], [7.058, 3.302, 5.959], [7.132, 9.888, 12.252], [6.895, 4.613, 9.708], [5.545, 3.432, 5.342], [0.199, 7.421, 7.855], [1.616, 4.754, 12.243], [2.674, 7.397, 17.875], [0.182, 9.909, 16.47], [4.623, 4.045, 23.745], [0.742, 4.048, 25.22], [6.216, 9.21, 21.134], [3.511, 7.493, 19.68], [6.039, 5.8, 23.262], [3.509, 5.795, 23.457], [3.183, 0.544, 25.268], [4.932, 2.478, 19.648], [7.287, 2.294, 24.846], [0.999, 5.778, 21.172], [8.76, 5.796, 23.458], [7.288, 9.294, 24.846], [2.32, 5.555, 19.587], [2.397, 9.499, 19.477], [10.192, 5.842, 19.606], [8.432, 7.544, 25.27], [5.992, 4.048, 25.218], [6.036, 2.298, 23.26], [3.593, 4.056, 20.174], [2.038, 9.293, 24.847], [7.69, 2.262, 19.588], [10.139, 4.032, 21.512], [2.038, 5.794, 24.848], [4.625, 7.545, 23.747], [7.551, 9.217, 19.524], [2.449, 2.392, 19.492], [2.038, 2.294, 24.846], [0.742, 0.548, 25.219], [4.915, 4.098, 21.666], [9.875, 4.045, 23.746], [9.874, 7.547, 23.746], [0.741, 7.55, 25.222], [0.787, 2.299, 23.262], [8.728, 10.698, 17.818], [10.135, 0.624, 21.606], [8.92, 7.577, 19.911], [6.261, 5.839, 21.106], [3.51, 9.294, 23.458], [2.17, 3.999, 21.569], [8.874, 4.003, 19.828], [8.433, 0.544, 25.268], [2.176, 0.622, 21.364], [8.822, 0.509, 19.944], [10.148, 7.493, 21.597], [3.183, 7.542, 25.27], [3.509, 2.297, 23.457], [4.876, 7.523, 21.558], [8.76, 9.296, 23.458], [3.642, 0.615, 19.861], [3.184, 4.044, 25.271], [2.136, 7.556, 21.165], [9.874, 0.546, 23.744], [4.879, 0.531, 21.506], [6.318, 2.305, 21.124], [7.643, 5.838, 19.447], [4.623, 0.546, 23.745], [5.991, 0.549, 25.218], [0.789, 5.8, 23.263], [8.76, 2.296, 23.456], [5.991, 7.548, 25.221], [1.081, 9.362, 21.138], [0.788, 9.298, 23.262], [10.12, 9.339, 19.81], [8.037, 8.962, 16.01], [7.288, 5.794, 24.847], [6.038, 9.298, 23.263], [4.088, 0.65, 17.793], [7.372, 0.485, 21.36], [8.434, 4.044, 25.27], [1.015, 2.288, 21.135], [10.201, 2.213, 19.55], [8.061, 4.984, 15.003], [3.635, 2.823, 16.909], [5.815, 6.274, 14.39], [7.39, 4.09, 21.28], [7.141, 5.256, 17.109], [10.444, 2.16, 17.029], [10.027, 0.516, 13.493], [6.044, 4.066, 13.989], [4.857, 5.747, 19.572], [4.909, 8.505, 16.377], [4.912, 9.184, 19.525], [6.443, 8.922, 13.343], [2.55, 9.492, 16.821], [9.042, 4.08, 17.77], [6.171, 9.863, 17.449], [9.916, 4.26, 13.646], [2.864, 2.705, 11.7], [10.112, 8.716, 14.021], [4.384, 8.061, 14.14], [1.582, 3.94, 16.934], [6.026, 6.5, 11.107], [2.072, 7.844, 15.049], [5.616, 3.83, 16.303], [0.871, 6.011, 17.427], [8.016, 5.126, 12.203], [9.431, 7.844, 17.815], [8.011, 7.344, 14.19], [7.432, 7.521, 21.368], [1.154, 7.312, 12.624]]}, "run_times": ["melt and quench of 2 cells with the learned potential PET-MAD, 64 runs (174 atoms): 2,395 to 6,739 s each on 4 vCPUs (AMD EPYC, Intel Xeon).", "r²SCAN relaxation, 128 runs (174 atoms): 139 to 1,175 s each on 16 vCPUs (AMD EPYC, Intel Xeon).", "HSE06 single point, 4 runs (174 atoms): 492 to 1,382 s each on 16 vCPUs (AMD EPYC, Intel Xeon)."]}